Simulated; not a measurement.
{"formula": "MnAl2", "space_group": "Cmmm", "property": "magnetic ground state among collinear orders", "method": {"name": "r²SCAN", "program": "dft", "known_error": "On metals of V to Ni other than oxides and halides in our tests, it told rightly whether a magnet has a net moment or is an antiferromagnet in 82 of 96, made strong magnets' net moments 14% too large on average, and gave moments to 13 of 22 that have no magnetic order. Its competing phases and elements may have used any of our builds. Put on one zero, their energies agreed within 0.13 meV per atom in nine of ten, but about one magnetic run in fifty ended in another state."}, "notes": ["The moments are spins alone, and a site's is that within a sphere whose radius is about 0.4 of its atom's shortest bond.", "A label such as Al1 counts that element's sites, in the structure's order.", "Plain r²SCAN's moments in the antiferromagnetic metals that we tested were about right where the measured ones are large, but 1 to 2 μB too high where those are about 2 μB or less. Plain r²SCAN also gives moments, small or large, to many metals that have no magnetic order.", "r²SCAN's large moments on Mn made several metals' volumes over 5% too large in our tests."], "caution": "Some of these results are doubtful; see the notes after them.", "values": {"magnetic_order": "antiferromagnetic", "kind_of_order_is_decided_in_this_method": true, "net_moment_μB_per_formula_unit": 0.0, "site_moments_μB": {"Mn": [3.15, -3.15], "Al1": [0.1, -0.1], "Al2": [0.07, -0.07], "Al3": [0.03, -0.03]}, "list_of_orders": [{"order": "parallel spins", "energy_meV_per_magnetic_atom": 0}, {"order": "the ground state's order (spins opposed in all of the Mn–Mn pairs at 2.83 Å, none at 3.71 Å and none at 3.79 Å)", "energy_meV_per_magnetic_atom": 0.6}, {"order": "spins opposed in none of the Mn–Mn pairs at 2.83 Å, none at 3.71 Å and all at 3.79 Å", "energy_meV_per_magnetic_atom": 13.8}, {"order": "spins opposed in half of the Mn–Mn pairs at 2.83 Å, all at 3.71 Å and all at 3.79 Å", "energy_meV_per_magnetic_atom": 52}]}, "structure": {"cell": {"a": 3.89, "b": 11.697, "c": 3.777}, "sites": [["Mn", "4i", 0, 0.3425, 0], ["Al", "2a", 0, 0, 0], ["Al", "2c", 0.5, 0, 0.5], ["Al", "4j", 0, 0.1732, 0.5]], "relaxed_in": "r²SCAN", "starting_structure": "a calculated one from the Alexandria database"}, "ground_state": {"method": "r²SCAN", "program": "dft", "energy_above_hull_meV_per_atom": 11}, "notes_on_the_results": {"notes": ["By their coarse meshes of k-points, the list's energies can be several meV off.", "Spins are opposed in all of the Mn–Mn pairs at 2.91 Å and in none at 3.69 Å. The spins form alternating (100) layers, 1.9 Å apart.", "This is the lowest state found from 13 collinear starts. The list's distances and energies, per Mn, are from rougher runs with fewer k-points, on the structure relaxed from parallel spins. With the two compared states relaxed and with the full k-points, this state lies 8.2 meV per Mn below parallel spins. The list leaves out further states, from +96 up."]}}